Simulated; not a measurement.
{"formula": "KGeAs", "space_group": "P6_3mc", "property": "spin–orbit splittings at the band edges", "method": {"name": "r²SCAN with spin–orbit coupling", "program": "dft", "known_error": "In our tests on 11 semiconductors with no atom heavier than tellurium, r²SCAN's split-off energies were typically 5% under the measured ones (in Carrier and Wei, arXiv:cond-mat/0403409), while its gaps are usually too narrow, and its spin splittings have had only one test against measurement (Sakano et al., arXiv:1205.3005)."}, "notes": ["The bands, and so the gap, were made self-consistent with spin–orbit coupling, with no atom moved.", "Coordinates of k are in the reciprocal axes of the conventional cell."], "caution": "The crystal's structure or ground state is in some doubt; see the notes after the results.", "structure": {"cell": {"a": 3.873, "c": 12.36}, "sites": [["K", "2b", "1/3", "2/3", 0], ["Ge", "2a", 0, 0, 0.2078], ["As", "2b", "1/3", "2/3", 0.3046]], "relaxed_in": "r²SCAN+rVV10", "starting_structure": "a calculated one, made by putting other elements into a structure from the Materials Project or the Crystallography Open Database and relaxing it with the learned potential PET-OMat"}, "values": {"r²SCAN_gap_without_the_coupling_eV": 0.68, "r²SCAN_gap_with_the_coupling_eV": 0.64, "valence_top_at": "near k = (0.03, 0.03, 0)", "conduction_bottom_at": "Γ", "valence_spin_splitting_meV": 58, "conduction_spin_splitting_meV": 0, "conduction_spin_splitting_coefficient_α_eV_Å": 0.25}, "ground_state": {"method": "r²SCAN+rVV10", "program": "dft", "energy_above_hull_meV_per_atom": 25, "magnetic_order": "none"}, "notes_on_the_results": {"notes": ["Without the coupling, neither edge is a threefold level that lies clear of the other bands, so no split-off energy is given.", "Spins at the valence edge: the band's two branches lie 58 meV apart. The edge lies 0.090 Å⁻¹ from Γ, where time reversal makes them meet, and 50 meV higher than the band there. The mean of the two branches is higher at the edge too, and without the coupling the edge already lies 0.09 Å⁻¹ from Γ. So it has been moved by something besides the splitting, and no linear coefficient describes it. Close to Γ the band's branches part by 2αk, with α of 0.65 eV Å across [0 0 1] and next to nothing along it, which doesn't count as the edge's.", "Spins at the conduction edge: the band's two branches lie within 1 meV of each other. Near Γ they part by 2αk, with a linear coefficient α of 0.25 eV Å across [0 0 1] and next to nothing along it. The spins circle round the point at right angles to k, in Rashba's pattern. Their component along any one axis makes up at most 50% of their squared length, with each direction of k weighted by its splitting squared. Rashba's pattern makes up 100% of the spins' squared length, with the same weights.", "The remaining notes are on the crystal's structure and ground state.", "At its size, the gap in r²SCAN+rVV10 is typically 20 to 40% too narrow, by our tests, and can be under half the real one."]}, "run_times": {"this_property": ["r²SCAN single point, 2 runs (6 atoms): 6 s (72 k-points) and 13 s (300 k-points) on 4 vCPUs (Intel Xeon).", "r²SCAN single point with band energies, 2 runs (6 atoms, 192 k-points): 12 s (bands at 13 k-points) and 27 s (bands at 90 k-points) on 4 vCPUs (Intel Xeon).", "r²SCAN+SOC single point with band energies (6 atoms, 147 k-points, with a search for the band edges over many further k-points): 20 s on 16 vCPUs (Intel Xeon).", "Together these used 9.2 vCPU-minutes."]}}